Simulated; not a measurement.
{"formula": "PdRh2Te2", "space_group": "Ibam", "property": "band gap", "method": {"name": "HSE06, without phonons or spin–orbit coupling, but for the values that name the coupling", "program": "dft", "known_error": "In our tests HSE06 closed several narrow gaps, of up to 0.3 eV, and an optical one of 0.75 eV. A zero can also be false where the real crystal has a lower symmetry."}, "notes": ["The calculation keeps the crystal's symmetry, so it could miss a gap that needs orbitals or charges to order, or atoms to pair."], "values": {"band_gap_eV": 0.0, "band_gap_with_spin_orbit_eV": 0.0}, "structure": {"cell": {"a": 6.61, "b": 10.762, "c": 5.254}, "sites": [["Pd", "4a", 0, 0, 0.25], ["Rh", "8j", 0.1304, 0.3898, 0], ["Te", "8j", 0.2474, 0.6506, 0]], "relaxed_in": "r²SCAN", "starting_structure": "a calculated one from the Alexandria database"}, "ground_state": {"method": "r²SCAN", "program": "dft", "energy_above_hull_meV_per_atom": 45, "band_gap_eV": 0.0, "band_gap_with_spin_orbit_eV": 0.0, "magnetic_order": "none"}, "notes_on_the_results": {"notes": ["When HSE06 is made self-consistent with spin–orbit coupling, there is still no gap."]}, "run_times": {"this_property": ["HSE06 single point with band energies (10 atoms, 75 k-points, bands at 9 k-points): 27 s on 16 vCPUs (AMD EPYC).", "HSE06 single point (10 atoms, 75 k-points): 19 s on 16 vCPUs (AMD EPYC).", "r²SCAN+SOC single point with band energies (10 atoms, 135 k-points, with a search for the band edges over many further k-points): 23 s on 16 vCPUs (AMD EPYC).", "HSE06+SOC single point with band energies (10 atoms, 75 k-points, bands at 4 k-points): 2.4 min on 32 vCPUs (AMD EPYC).", "Together these used 95 vCPU-minutes."]}}